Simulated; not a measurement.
{"material": "amorphous La₇₂Si₂₈ oxide", "family": "amorphous high-κ oxides", "design": {"base": "La", "second": "Si", "second_percent": 28, "third": null, "third_percent": 0, "fourth": null, "fourth_percent": 0, "nitrogen": 0}, "nominal_atomic_percent": {"La": 27.27, "O": 62.12, "Si": 10.61}, "method": "One cell of this glass, which learned potentials quenched from the melt and DFT then relaxed. One cell's values scatter about the glass's. Springs kept the hot anions from pairing. So fast a quench leaves more disorder than a real glass has, and the composition may really crystallise or unmix. VASP then calculated the cells in r²SCAN+rVV10 at one k-point, without spin. A cell counts as relaxed if no force is over 0.15 eV/Å. A learned potential proposes how the ions follow a strain or a field, and directions in which it slides are pinned. That can leave one cell's modulus a fifth too high. The moduli are Voigt's averages, an upper bound. Neighbours are counted within 1.32 times the cation's usual distance to its three nearest anions, and their means are over the cations. The mean bond length averages each kind of bond's median. The formation energy is from the elements' crystals and molecules, whose runs had their own cutoff and k-meshes, with no correction. The electrons' responses are plain r²SCAN's. The spectrum is of independent electrons on a finer mesh, with the empty bands raised by HSE06's shift. Tauc's line is fitted where α is 30,000 to 200,000 per cm, and no gap is given where it ends well below the cells' lowest transitions. The index is at 633 nm, from ε∞ in a finite field, with that spectrum's dispersion.", "check_against_measurements": {"summary": "Against measurements on dense films and bulk glasses of oxides and oxynitrides, this method's mean error, and its root-mean-square error in a change, were: density 1% low and 5% (45 cases); Young's modulus 18% low and 21% (29 cases); index 1% high and 3% (34 cases); dielectric constant κ 3% low and 37% (76 cases); Tauc gap 13% low and 23% (31 cases, and 1 with no value). Over amorphous materials of all sorts, they were 1% high and 2% for 50 bond lengths, and 1% high and 13% for 53 coordination numbers. No formation energy or thermal conductivity was compared.", "properties": {"density": {"bar": "met", "least_change_taken_as_resolved": "12%"}, "Young's modulus": {"bar": "missed, with an error in a change of 21% (23% among films), against a bar of 11% and 64% for predicting no change", "least_change_taken_as_resolved": "26%"}, "refractive index": {"bar": "missed, with an error in a change of 4.1% among films, against a bar of 3.5% and 19% for predicting no change", "least_change_taken_as_resolved": "7%"}, "dielectric constant κ": {"bar": "missed, with an error in a change of 37% (45% among films), against a bar of 15% and 90% for predicting no change", "least_change_taken_as_resolved": "57%"}, "Tauc gap": {"bar": "missed, with an error in a change of 23%, against a bar of 9% and 39% for predicting no change", "least_change_taken_as_resolved": "26%"}, "mean bond length": {"bar": "missed, with an error in a change of 2.7% among films, against a bar of 2% and 22% for predicting no change", "least_change_taken_as_resolved": "4%"}, "mean coordination number": {"bar": "missed, with an error in a change of 13% (15% among films), against a bar of 10% and 69% for predicting no change", "least_change_taken_as_resolved": "17%"}}}, "known_limit": "In the comparison with measurements, five of nine films with much La or Zr had a calculated κ of 1.6 to 1.8 times the measured one, though two of LaLuO₃ had a third too little. So a rise in κ that comes from adding either may not be real.", "atoms_in_the_cell": {"La": 28, "O": 64, "Si": 11}, "density_g_per_cm3": 5.511, "youngs_modulus_gpa": 82.45, "mean_coordination": 6.077, "mean_bond_length_angstrom": 2.327, "formation_energy_ev_per_atom": -3.588, "static_dielectric_constant": 20.948, "refractive_index": 1.94, "tauc_gap_ev": 5.523, "bulk_modulus_gpa": 83.753, "shear_modulus_gpa": 30.859, "electronic_dielectric_constant": 3.671, "hse06_gap_between_levels_at_gamma_ev": 5.44, "failures": [], "structure_from_the_learned_potential": {"cubic_cell_side_angstrom": 11.638, "positions_angstrom": {"La": [[10.184, 2.041, 8.856], [8.891, 9.324, 2.398], [2.518, 6.53, 1.75], [0.332, 10.291, 9.357], [6.338, 8.389, 7.567], [9.031, 6.035, 1.729], [7.559, 3.268, 10.988], [0.048, 3.998, 0.121], [2.492, 7.323, 9.355], [11.058, 4.727, 5.227], [5.537, 7.884, 3.422], [5.356, 0.657, 1.198], [1.923, 3.042, 3.303], [9.449, 7.093, 9.796], [4.286, 5.439, 5.744], [1.427, 10.326, 2.889], [4.825, 0.033, 9.225], [10.633, 8.576, 6.625], [3.72, 3.821, 11.116], [7.55, 3.568, 6.587], [2.131, 2.966, 7.868], [8.014, 10.513, 10.322], [5.772, 3.883, 2.972], [10.491, 0.501, 0.705], [5.993, 7.06, 11.333], [9.722, 0.567, 4.584], [4.351, 1.509, 5.481], [3.152, 9.376, 6.242]], "O": [[8.077, 5.726, 11.332], [2.378, 6.818, 6.212], [9.04, 5.497, 5.873], [2.7, 3.345, 5.655], [0.843, 8.598, 1.447], [7.126, 10.793, 8.093], [4.942, 10.739, 4.969], [0.164, 1.642, 5.075], [3.364, 10.609, 1.547], [7.561, 11.075, 5.48], [2.14, 11.538, 5.309], [0.695, 0.79, 7.584], [7.363, 8.21, 9.826], [4.32, 8.192, 1.304], [4.893, 6.961, 8.978], [9.221, 7.213, 3.796], [2.96, 9.121, 10.817], [8.202, 7.959, 6.073], [7.216, 7.542, 1.716], [9.6, 1.67, 2.523], [0.289, 7.979, 10.489], [6.282, 5.467, 7.43], [10.647, 4.132, 2.761], [2.161, 8.241, 4.0], [6.564, 0.925, 10.697], [4.93, 7.81, 5.736], [5.619, 3.529, 5.257], [6.808, 9.937, 3.266], [4.443, 9.711, 8.04], [3.927, 4.6, 8.238], [11.301, 10.785, 5.759], [9.121, 3.049, 4.611], [1.3, 9.013, 7.746], [8.512, 10.903, 0.865], [11.439, 3.892, 7.481], [3.656, 1.336, 7.817], [11.02, 6.502, 7.923], [1.347, 5.103, 9.253], [1.409, 2.414, 10.498], [10.473, 4.758, 9.784], [3.504, 6.108, 11.27], [10.796, 10.763, 2.824], [9.901, 2.547, 11.322], [8.102, 3.844, 2.178], [6.345, 1.354, 6.909], [9.918, 8.203, 0.478], [3.952, 2.248, 3.117], [1.616, 5.554, 3.958], [9.924, 9.132, 8.724], [11.544, 6.257, 0.847], [6.916, 6.094, 4.414], [11.614, 7.076, 5.131], [6.373, 0.895, 3.58], [3.476, 1.206, 11.368], [10.061, 0.02, 10.006], [5.295, 10.192, 11.448], [1.207, 1.59, 1.395], [8.953, 0.958, 6.976], [8.207, 3.099, 8.758], [2.191, 4.248, 1.262], [5.791, 4.74, 10.07], [5.531, 3.081, 0.764], [1.072, 11.469, 11.234], [4.374, 5.763, 3.175]], "Si": [[6.365, 11.088, 4.297], [8.291, 6.696, 5.043], [0.733, 0.385, 6.002], [11.521, 7.836, 0.409], [3.91, 9.538, 0.419], [11.502, 5.123, 8.587], [9.337, 3.17, 2.989], [1.552, 6.947, 4.826], [5.267, 5.391, 8.689], [7.496, 0.241, 6.958], [1.855, 1.202, 11.557]]}}, "structure_relaxed_by_dft": {"cubic_cell_side_angstrom": 11.631, "positions_angstrom": {"La": [[10.184, 2.059, 8.857], [8.841, 9.349, 2.354], [2.522, 6.516, 1.773], [0.3, 10.303, 9.332], [6.323, 8.355, 7.553], [9.022, 6.049, 1.761], [7.554, 3.284, 10.98], [0.043, 3.993, 0.152], [2.474, 7.359, 9.313], [11.08, 4.672, 5.228], [5.567, 7.848, 3.425], [5.371, 0.642, 1.183], [1.916, 3.01, 3.309], [9.45, 7.079, 9.816], [4.223, 5.409, 5.744], [1.421, 10.325, 2.875], [4.831, 0.014, 9.214], [10.614, 8.551, 6.624], [3.711, 3.839, 11.121], [7.543, 3.584, 6.588], [2.122, 2.939, 7.904], [8.017, 10.498, 10.276], [5.793, 3.833, 2.994], [10.483, 0.507, 0.696], [5.974, 7.074, 11.319], [9.712, 0.577, 4.577], [4.337, 1.504, 5.497], [3.149, 9.387, 6.221]], "O": [[8.098, 5.72, 11.348], [2.367, 6.83, 6.274], [9.086, 5.498, 5.848], [2.67, 3.327, 5.685], [0.883, 8.585, 1.446], [7.113, 10.775, 8.056], [4.944, 10.766, 4.992], [0.15, 1.655, 5.061], [3.367, 10.62, 1.544], [7.574, 11.077, 5.446], [2.129, 11.542, 5.303], [0.667, 0.799, 7.584], [7.343, 8.187, 9.812], [4.311, 8.19, 1.335], [4.849, 6.94, 8.953], [9.236, 7.299, 3.797], [2.98, 9.109, 10.809], [8.185, 7.941, 6.089], [7.212, 7.552, 1.694], [9.582, 1.661, 2.512], [0.298, 7.984, 10.482], [6.287, 5.477, 7.423], [10.652, 4.118, 2.755], [2.143, 8.234, 4.033], [6.551, 0.932, 10.675], [4.924, 7.792, 5.714], [5.598, 3.537, 5.282], [6.754, 9.958, 3.225], [4.429, 9.68, 8.031], [3.948, 4.527, 8.234], [11.276, 10.775, 5.749], [9.087, 3.049, 4.6], [1.299, 9.04, 7.733], [8.494, 10.932, 0.827], [11.444, 3.901, 7.487], [3.632, 1.291, 7.831], [11.021, 6.524, 7.952], [1.39, 5.125, 9.234], [1.408, 2.428, 10.483], [10.51, 4.762, 9.807], [3.518, 6.101, 11.296], [10.772, 10.759, 2.805], [9.89, 2.547, 11.307], [8.1, 3.85, 2.15], [6.343, 1.36, 6.888], [9.925, 8.212, 0.489], [3.928, 2.222, 3.136], [1.665, 5.532, 4.015], [9.894, 9.127, 8.723], [11.536, 6.25, 0.854], [6.977, 6.065, 4.362], [11.599, 7.023, 5.161], [6.373, 0.927, 3.567], [3.483, 1.197, 11.334], [10.042, 0.032, 9.992], [5.314, 10.165, 11.453], [1.201, 1.582, 1.381], [8.953, 0.972, 6.971], [8.213, 3.125, 8.749], [2.179, 4.239, 1.272], [5.8, 4.756, 10.075], [5.532, 3.083, 0.771], [1.065, 11.461, 11.205], [4.405, 5.73, 3.172]], "Si": [[6.354, 11.107, 4.281], [8.322, 6.699, 5.03], [0.713, 0.389, 5.996], [11.531, 7.835, 0.414], [3.914, 9.53, 0.43], [11.524, 5.139, 8.597], [9.324, 3.167, 2.976], [1.549, 6.938, 4.87], [5.261, 5.373, 8.678], [7.498, 0.244, 6.935], [1.858, 1.196, 11.532]]}}, "run_times": ["melt and quench on the learned potential PET-MAD-S 1.6 (with VASP's single points, to correct its pressure), 6 runs (100 to 103 atoms): 6,349 to 14,129 s each on 4 vCPUs (AMD EPYC).", "r²SCAN+rVV10 relaxation in VASP, 6 runs (100 to 103 atoms): 505 to 1,500 s each on 16 vCPUs (AMD EPYC, Intel Xeon).", "r²SCAN response to a field in VASP, 4 runs (103 atoms): 2,333 to 4,733 s each on 16 vCPUs (AMD EPYC, Intel Xeon).", "r²SCAN+rVV10 force constants in VASP, 4 runs (103 atoms): 1,348 to 2,508 s each on 16 vCPUs (AMD EPYC, Intel Xeon).", "r²SCAN+rVV10 elastic constants in VASP, 6 runs (100 to 103 atoms): 2,113 to 3,126 s each on 16 vCPUs (AMD EPYC, Intel Xeon).", "HSE06 levels in VASP, 4 runs (103 atoms): 415 to 535 s each on 16 vCPUs (AMD EPYC, Intel Xeon).", "r²SCAN optical spectrum in VASP, 4 runs (103 atoms): 1,328 to 1,930 s each on 16 vCPUs (AMD EPYC)."]}